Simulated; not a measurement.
{"formula": "ScIrAl", "space_group": "Pnma", "property": "Bader charges", "method": {"name": "r²SCAN, with Bader's analysis of the density", "program": "our DFT code", "known_error": "In our tests on over 100 crystals, our DFT code's and VASP's mean charges of an element differed by 0.01 e in the median, and by about 0.3 e at most, in perchlorates, where our DFT code's match a calculation with all the electrons."}, "notes": ["A Bader charge is not an oxidation state: in a salt it's usually smaller, and in an alloy it also counts how the atoms share the space.", "Our own script averages the atoms' charges, and gives any maximum of the density on a bond between two like atoms of a non-metal or metalloid to those atoms.", "Electrons between the atoms, as in an electride, count as an atom's unless the density has a maximum there.", "The values leave out spin–orbit coupling."], "caution": "The crystal's structure or ground state is in some doubt; see the notes after the results.", "structure": {"cell": {"a": 6.702, "b": 4.363, "c": 7.032}, "sites": [["Sc", "4c", 0.0118, 0.25, 0.1915], ["Ir", "4c", 0.3321, 0.25, 0.9434], ["Al", "4c", 0.1993, 0.25, 0.6127]], "relaxed_in": "r²SCAN", "starting_structure": "a calculated one from the Open Quantum Materials Database"}, "values": {"mean_charges_e": {"Sc": 1.62, "Ir": -3.33, "Al": 1.71}, "mean_basin_volumes_Å3": {"Sc": 11.1, "Ir": 32.8, "Al": 7.6}}, "ground_state": {"method": "r²SCAN", "program": "our DFT code", "energy_above_hull_meV_per_atom": 63, "magnetic_order": "none"}, "notes_on_the_results": {"notes": ["The remaining notes are on the crystal's structure and ground state.", "Another structure of this formula, one from OQMD in space group Pnma too but with its atoms arranged differently, lies 42 meV per atom below the crystal."]}, "run_times": {"this_property": ["Our DFT code, r²SCAN single point with Bader charges (12 atoms, 400 k-points): 43 s on 4 vCPUs (AMD EPYC)."]}}